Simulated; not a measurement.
{"formula": "Ra(BF4)Cl", "space_group": "Pmn2_1", "property": "electric field gradients and quadrupole couplings", "method": {"name": "r²SCAN", "program": "dft", "known_error": "In our tests on 74 crystals, 83 quadrupole couplings of various elements lay typically 10% from the measured ones, and within 25% four times in five, though small ones can be far off."}, "notes": ["The gradients are for atoms at rest. Vzz is the tensor's principal value of largest size. A coupling is the size of eQVzz/h, for the isotope's tabulated quadrupole moment Q (Stone, IAEA, INDC(NDS)-0833, 2021). A site's number counts its element's sites in the structure's order.", "We haven't compared a gradient at Ra with measurement, so the known error doesn't cover it.", "The values leave out spin–orbit coupling.", "The remaining notes are on the crystal's structure and ground state.", "Nearly all the compounds of Ra from which the hull is built are copies of like elements' compounds, so a missing competing phase is likelier than usual.", "The gap of a halide in r²SCAN is typically 25 to 35% too narrow, by our tests."], "structure": {"cell": {"a": 5.338, "b": 9.584, "c": 4.824}, "sites": [["Ra", "2a", 0, 0.2043, 0], ["B", "2a", 0, 0.6335, 0.0835], ["Cl", "2a", 0, 0.9801, 0.499], ["F", "2a", 0, 0.4956, -0.0035], ["F", "2a", 0, 0.6428, 0.3734], ["F", "4b", 0.2164, 0.7018, 0.984]], "relaxed_in": "r²SCAN", "starting_structure": "a guess, made by putting other elements into another crystal's structure, with its cell estimated from like compounds, by learned potentials and a fit to DFT's volumes"}, "values": {"sites": {"Ra": {"Vzz_1e21_V_per_m2": -6.06, "asymmetry": 0.67}, "B": {"Vzz_1e21_V_per_m2": -0.18, "asymmetry": 0.54, "isotope": "11B", "quadrupole_coupling_size_MHz": 0.176, "highest_NQR_line_MHz": 0.092}, "Cl": {"Vzz_1e21_V_per_m2": 1.19, "asymmetry": 0.13, "Vzz_axis": "along b (towards a neighbouring F)", "isotope": "35Cl", "quadrupole_coupling_size_MHz": 2.36, "highest_NQR_line_MHz": 1.18}, "F1": {"Vzz_1e21_V_per_m2": 15.4, "asymmetry": 0.04}, "F2": {"Vzz_1e21_V_per_m2": 14.1, "asymmetry": 0.13}, "F3": {"Vzz_1e21_V_per_m2": 14.5, "asymmetry": 0.15}}}, "ground_state": {"method": "r²SCAN", "program": "dft", "energy_above_hull_meV_per_atom": 0, "magnetic_order": "none"}, "notes_on_the_results": {"notes": ["Among the atoms of Cl, Vzz lies along 2 different directions.", "By Löwdin's projections, Cl's p orbital along the axis of Vzz holds 1.82 electrons, and the two across it 1.84 each on average. These counts move charge from anions to cations, so they compare only between sites with like neighbours, and to about 0.03 electron. In our tests an imbalance of under 0.2 electron followed the gradient poorly."]}, "run_times": {"this_property": ["r²SCAN single point with electric field gradients (14 atoms, 180 k-points): 49 s on 4 vCPUs (Intel Xeon).", "r²SCAN single point (14 atoms, 180 k-points): 68 s on 4 vCPUs (Intel Xeon).", "Together these used 7.8 vCPU-minutes."]}}